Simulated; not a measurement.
{"formula": "TbPdZn", "space_group": "P-62m", "property": "orbital make-up of the electronic states", "method": {"name": "r²SCAN, with Löwdin's projections of the states", "program": "our DFT code", "known_error": "In our tests on 61 crystals, our DFT code and VASP agreed within 0.05 eV on a centre and 1 point on a share nine times in ten, but another choice of orbitals often changes a share by 10 to 60% of itself, and typically moves a centre by 0.1 eV, or by 0.3 for an early metal's d and 0.7 for a metal's p."}, "notes": ["Our DFT code projects the states on free atoms' orbitals, made orthogonal by Löwdin's method, and our own script averages over energy, so counts and shares are approximate.", "A shell's centre is the mean energy of the middle 80% of its filled states, over all its element's atoms, and its marks are the means around their 10% and 90% points. Its count includes its share of the bonds, so a formally empty shell has one too.", "In our tests against measurement (in arXiv:1505.05245 and arXiv:2007.11150), r²SCAN put the d states of Zn and Cd 1.6 to 3.2 eV too high.", "Energies are from the Fermi level, and states are counted down to −12 eV, or −17 for Tb 5d and Zn 3d. A shell may have gaps between its marks, so its centre is a mean and needn't be a level. Weight in a distant band can pull a mark far out, and the centre too.", "Densities of states are of both spins, and are converged to about 5%, except beside narrow peaks and in dips. Those at the Fermi level are averaged over about 0.1 eV, so beside a steep edge they take in its tail.", "The rest of the states lies in shells that aren't named, such as most elements' outer s, or in no orbital, as between the atoms. Most metals' empty p shells aren't projected on, so their neighbours' counts and shares take in part of that weight.", "The d shell of Tb is wide enough to take in part of the neighbours' states, so its weight in the filled states and at the Fermi level can be too high.", "The remaining notes are on the crystal's structure and ground state.", "A real form can lie above another if it is made at high pressure or temperature. DFT can also misrank two forms, as r²SCAN puts rutile above anatase, and hcp Co above bcc.", "Tb is calculated as trivalent, with its 4f electrons held in the core, so their moment and levels are left out. Its PAW file is pslibrary's, regenerated with an added f projector that was set by agreement with VASP."], "caution": "The crystal's structure or ground state is in some doubt; see the notes after the results.", "structure": {"cell": {"a": 7.26, "c": 3.84}, "sites": [["Tb", "3f", 0.4059, 0, 0], ["Pd", "1a", 0, 0, 0], ["Pd", "2d", "1/3", "2/3", 0.5], ["Zn", "3g", 0.7514, 0, 0.5]], "relaxed_in": "r²SCAN", "starting_structure": "a calculated one from the Materials Project"}, "values": {"filled_shells": {"Tb 5d": {"electrons_per_atom": 2.3, "centre_eV": -2.41, "lower_mark_eV": -5.3, "upper_mark_eV": -0.2}, "Pd 4d": {"electrons_per_atom": 9.4, "centre_eV": -3.57, "lower_mark_eV": -4.5, "upper_mark_eV": -2.7}, "Zn 3d": {"electrons_per_atom": 10.0, "centre_eV": -7.29, "lower_mark_eV": -7.4, "upper_mark_eV": -7.1}}, "states_at_the_fermi_level_per_eV_per_atom": 0.69, "mean_states_per_eV_per_atom_in_ranges_from_the_fermi_level": {"−1.5 to 0 eV": 0.41, "−0.3 to 0 eV": 0.59, "0 to 0.3 eV": 0.62, "0 to 1.5 eV": 0.57}, "shares_at_the_fermi_level_percent": {"Tb 5d": 54, "Pd 4d": 8, "the rest": 38}, "states_at_the_fermi_level_per_eV_per_atom_of_its_element": {"Tb 5d": 1.11, "Pd 4d": 0.16, "Zn 3d": 0.008}}, "ground_state": {"method": "r²SCAN", "program": "our DFT code", "energy_above_hull_meV_per_atom": 10, "magnetic_order_without_4f_moments": "none"}, "notes_on_the_results": {"notes": ["Within 1.5 eV of the Fermi level the density of states, per eV and atom and averaged over about 0.1 eV, is highest (0.76) at +0.65 eV. Within 1.5 eV of the Fermi level it is lowest (0.17) at −1.00 eV.", "The remaining notes are on the crystal's structure and ground state.", "The crystal lies 10 meV per atom above another structure of this formula, one built by analogy with a form of YPdZn, in space group Pnma."]}, "run_times": {"this_property": ["Our DFT code, r²SCAN single point with density of states (9 atoms, 324 k-points, 2,057-point k-mesh for the density of states): 26 s on 16 vCPUs (AMD EPYC)."]}}